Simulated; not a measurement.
{"formula": "CaZnH4", "space_group": "Cmcm", "property": "orbital make-up of the electronic states", "method": {"name": "r²SCAN, with Löwdin's projections of the states", "program": "our DFT code", "known_error": "In our tests on 61 crystals, our DFT code and VASP agreed within 0.05 eV on a centre and 1 point on a share nine times in ten, but another choice of orbitals often changes a share by 10 to 60% of itself, and typically moves a centre by 0.1 eV, or by 0.3 for an early metal's d and 0.7 for a metal's p."}, "notes": ["Our DFT code projects the states on free atoms' orbitals, made orthogonal by Löwdin's method, and our own script averages over energy, so counts and shares are approximate.", "A shell's centre is the mean energy of the middle 80% of its filled states, over all its element's atoms, and its marks are the means around their 10% and 90% points. Its count includes its share of the bonds, so a formally empty shell has one too.", "In our tests against measurement (in arXiv:1505.05245 and arXiv:2007.11150), r²SCAN put the d states of Zn and Cd 1.6 to 3.2 eV too high.", "Energies are from the valence-band top, and states are counted down to −12 eV, or −17 for Zn 3d. A shell may have gaps between its marks, so its centre is a mean and needn't be a level. Weight in a distant band can pull a mark far out, and the centre too.", "The shares of the highest filled and the lowest empty state are means over any states that are degenerate with them. Those within 0.3 eV can differ, since a flatter band nearby can outweigh that state.", "The rest of the states lies in shells that aren't named, such as most elements' outer s, or in no orbital, as between the atoms. Most metals' empty p shells aren't projected on, so their neighbours' counts and shares take in part of that weight.", "The empty d shell of Ca is projected on for the shares, and not for the counts.", "The d shell of Ca is wide enough to take in part of the neighbours' states, so its weight in the filled states can be too high.", "The remaining notes are on the crystal's structure and ground state.", "The gap in r²SCAN is typically 20 to 30% too narrow, by our tests."], "structure": {"cell": {"a": 6.799, "b": 6.131, "c": 6.969}, "sites": [["Ca", "4c", 0, 0.1432, 0.25], ["Zn", "4c", 0, 0.646, 0.25], ["H", "8f", 0, 0.1806, 0.5719], ["H", "8g", 0.1873, 0.4823, 0.25]], "relaxed_in": "r²SCAN", "starting_structure": "a calculated one, made by putting other elements into a structure from the Materials Project or the Crystallography Open Database and relaxing it with the learned potential PET-OMat"}, "values": {"filled_shells": {"Zn 3d": {"electrons_per_atom": 10.0, "centre_eV": -5.46, "lower_mark_eV": -5.8, "upper_mark_eV": -4.3}, "H 1s": {"electrons_per_atom": 1.6, "centre_eV": -2.19, "lower_mark_eV": -5.6, "upper_mark_eV": -0.6}}, "shares_within_0.3_eV_of_the_valence_band_top_percent": {"H 1s": 74, "Ca 3d": 12, "Zn 3d": 9, "the rest": 4}, "shares_within_0.3_eV_of_the_conduction_band_bottom_percent": {"Ca 3d": 82, "H 1s": 1, "Zn 3d": 1, "the rest": 16}, "shares_of_the_highest_filled_state_percent": {"H 1s": 78, "Ca 3d": 10, "Zn 3d": 9, "the rest": 3}, "shares_of_the_lowest_empty_state_percent": {"Ca 3d": 83, "Zn 3d": 1, "H 1s": 1, "the rest": 16}}, "ground_state": {"method": "r²SCAN", "program": "our DFT code", "energy_above_hull_meV_per_atom": 15, "magnetic_order": "none"}, "notes_on_the_results": {"notes": ["The remaining notes are on the crystal's structure and ground state.", "The crystal lies 15 meV per atom above another structure of this formula, one built by analogy with a form of CaBeH₄, in space group P2_1/c."]}, "run_times": {"this_property": ["Our DFT code, r²SCAN single point with density of states, 2 runs (12 atoms, 144 k-points, 1,152-point k-mesh for the density of states): 8 to 11 s each on 16 vCPUs (Intel Xeon).", "Of these, the runs added for the analysis of the shells (methods run: r²SCAN) used 2.1 vCPU-minutes.", "Of these, the runs added for the analysis of the band edges (methods run: r²SCAN) used 2.9 vCPU-minutes.", "A calculation may also rest on runs that weren't added for it."]}}